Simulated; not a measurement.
{"material": "amorphous Hf₈₀Al₁₅Zr₅ oxynitride with 27% N", "nominal_atomic_percent": {"Al": 5.56, "Hf": 29.67, "N": 16.99, "O": 45.92, "Zr": 1.85}, "how_its_cells_were_made": "The learned potential PET-MAD-S 1.6 cooled 6 melts of about 102 atoms (starting temperature 4400 to 4500 K) at 96 to 99 K/ps, with its pressure corrected to DFT's, to 45% of their starting temperature, and then to 300 K in a few ps. VASP, in r²SCAN+rVV10 without spin, then relaxed each glass's atoms and volume at 0 K. Springs kept the hot anions from pairing. So fast a quench leaves more disorder than a real glass has, and the composition may really crystallise or unmix.", "cell": "Number 1 of 6. One cell's values scatter about the glass's.", "atoms_in_the_cell": {"Al": 5, "Hf": 30, "N": 17, "O": 46, "Zr": 2}, "structure": {"method": "A learned potential's quench, last relaxed in r²SCAN+rVV10 by our DFT code.", "cubic_cell_side_angstrom": 10.719, "positions_angstrom": {"Al": [[1.99, 3.37, 0.9], [7.57, 5.95, 0.38], [1.81, 5.97, 2.73], [6.94, 9.2, 6.44], [9.68, 7.9, 10.04]], "Hf": [[5.24, 0.15, 4.13], [7.29, 2.74, 3.25], [10.25, 8.63, 2.59], [6.28, 8.64, 10.63], [8.22, 3.11, 10.46], [7.2, 5.35, 5.24], [6.73, 8.12, 3.33], [9.95, 3.96, 2.71], [4.71, 5.55, 2.49], [3.56, 1.78, 6.56], [9.45, 5.26, 7.31], [1.38, 4.5, 5.64], [10.03, 0.87, 5.16], [1.7, 9.58, 5.2], [7.74, 0.43, 1.22], [6.05, 4.35, 8.15], [4.24, 6.52, 5.54], [5.59, 1.18, 9.27], [4.67, 2.17, 1.53], [2.73, 10.33, 9.89], [0.12, 2.28, 8.43], [1.99, 1.73, 3.47], [7.39, 1.96, 6.56], [2.99, 8.76, 2.13], [3.03, 4.05, 8.9], [1.38, 7.11, 7.69], [3.65, 7.06, 10.08], [0.12, 0.44, 0.38], [0.09, 5.35, 10.33], [9.71, 7.98, 5.78]], "N": [[10.34, 9.62, 4.55], [5.74, 6.43, 4.03], [9.39, 1.21, 7.12], [0.21, 6.25, 6.17], [1.26, 0.77, 9.34], [9.53, 10.26, 1.71], [10.28, 6.66, 8.79], [8.6, 2.47, 1.77], [8.22, 6.62, 6.27], [2.69, 8.46, 8.82], [7.65, 3.97, 6.73], [4.68, 2.85, 8.05], [6.29, 1.03, 2.59], [8.38, 4.44, 3.79], [6.97, 10.42, 10.03], [3.21, 6.64, 1.49], [9.38, 1.44, 10.01]], "O": [[5.28, 8.08, 8.98], [4.54, 5.49, 9.11], [4.63, 8.99, 3.34], [4.24, 8.83, 0.47], [10.65, 3.66, 6.7], [10.44, 7.31, 0.82], [2.08, 2.76, 7.61], [5.54, 8.1, 6.35], [9.92, 9.55, 9.67], [8.72, 7.7, 3.54], [3.72, 10.5, 5.73], [7.07, 4.81, 9.87], [7.96, 7.49, 10.32], [2.91, 8.01, 6.09], [6.92, 9.25, 1.73], [7.22, 2.31, 8.64], [5.5, 1.76, 5.47], [5.4, 5.24, 6.44], [2.01, 5.91, 9.51], [1.13, 1.89, 1.49], [0.69, 4.99, 3.81], [2.74, 2.9, 5.06], [9.02, 4.95, 0.82], [6.36, 2.22, 0.2], [0.59, 8.8, 6.83], [1.01, 4.83, 1.43], [6.89, 9.61, 4.71], [0.01, 2.36, 3.89], [1.17, 3.56, 9.95], [3.83, 1.02, 3.0], [6.58, 0.01, 7.37], [5.69, 3.79, 2.42], [1.35, 0.8, 5.6], [4.18, 0.82, 0.05], [3.98, 0.24, 8.25], [1.41, 7.72, 3.15], [2.7, 5.47, 6.92], [3.59, 3.45, 0.04], [8.16, 1.58, 4.72], [3.18, 5.68, 4.01], [1.68, 9.69, 0.79], [8.55, 9.1, 7.1], [1.96, 10.26, 3.32], [6.2, 6.59, 1.32], [2.99, 3.29, 2.41], [9.62, 4.03, 9.11]], "Zr": [[4.16, 9.08, 7.46], [8.62, 10.63, 8.63]]}}, "density": {"method": "The volume that VASP's r²SCAN+rVV10 gave after the learned potential's quench.", "known_error": "It was 4% from the measured density (root mean square) in 45 oxide glasses and dense films.", "g_per_cm3": 8.96}, "thermal_conductivity": {"method": "Calculated by the harmonic theory of Allen and Feldman, in r²SCAN+rVV10 without spin, by our plane-wave PAW DFT code. That relaxed the cell's atoms again at its volume, to 0.003 eV/Å, and found its force constants by perturbation theory, at 500 eV and Γ. They were interpolated to 4×4×4 wavevectors, with the long-ranged forces of the Born charges. A mode's diffusivity sums its couplings to the others by the heat flux, and we gave that sum's delta function a Gaussian's standard deviation of 1.2 meV, which is four spacings of the lower half of the modes. The modes have Bose–Einstein statistics, and the structure is frozen at every temperature. Anharmonicity, the long free paths of sound waves, any electrons' heat and a film's interfaces are left out.", "known_error": "It usually reads low, and it failed its check on films. For about 55 bulk oxide glasses at room temperature, it gave a median 0.8 of the measured value, and 0.65 to 1.1 for eight in ten. About a quarter of those were measured as diffusivities, which we multiplied by our own heat capacities. For 19 oxide and nitride films the median was 0.8 too, but that range was 0.5 to 1.6, and it predicted the changes between one laboratory's films no better than assuming none. In–Zn and In–Ga–Zn oxides read 0.45 to 0.75, and no oxide of Hf or Zr could be checked. Other temperatures are nearly unchecked, and the cold values can be much lower still, as Si₃N₄'s was at 100 K.", "at_300_k_w_per_m_k": 0.832, "along_x_y_and_z_at_300_k_w_per_m_k": [0.854, 0.823, 0.818], "by_temperature_w_per_m_k": {"100 K": 0.413, "150 K": 0.564, "200 K": 0.681, "250 K": 0.768, "300 K": 0.832, "400 K": 0.912, "500 K": 0.958, "600 K": 0.985}}, "dielectric_response": {"method": "Perturbation theory in r²SCAN+rVV10 by our DFT code, on a shifted 2×2×2 mesh, with the ions' part from the harmonic modes at Γ. One soft mode can dominate that part in a cell.", "known_error": "These weren't themselves checked against measurements. In 356 oxide cells both constants were a median 2% above those of a method in VASP, whose static constant erred by about 25% against measured oxides. That one was 1.6 to 1.8 times too high for five of nine films with much La or Zr, and only 0.4 to 0.6 of the four highest measured constants, those of Nb₂O₅, SrTa₂O₆, LaLuO₃ and a bismuth borate.", "electronic_dielectric_constant": 5.05, "static_dielectric_constant": 19.9, "mean_born_charges_e": {"Al": 3.04, "Hf": 4.85, "N": -3.18, "O": -2.52, "Zr": 4.82}}, "run_times": ["r²SCAN+rVV10 relaxation, perturbation theory with a field and Allen–Feldman sums in our DFT code (100 atoms): 831 s on 16 vCPUs (AMD EPYC)."]}